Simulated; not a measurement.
{"material": "amorphous Hf₆₅Ta₂₆Si₉ oxide", "family": "amorphous high-κ oxides", "design": {"base": "Hf", "second": "Ta", "second_percent": 26, "third": "Si", "third_percent": 9, "fourth": null, "fourth_percent": 0, "nitrogen": 0}, "nominal_atomic_percent": {"Hf": 20.77, "O": 68.05, "Si": 2.88, "Ta": 8.31}, "method": "One cell of this glass, which learned potentials quenched from the melt and DFT then relaxed. One cell's values scatter about the glass's. Springs kept the hot anions from pairing. So fast a quench leaves more disorder than a real glass has, and the composition may really crystallise or unmix. VASP then calculated the cells in r²SCAN+rVV10 at one k-point, without spin. A cell counts as relaxed if no force is over 0.15 eV/Å. A learned potential proposes how the ions follow a strain or a field, and directions in which it slides are pinned. That can leave one cell's modulus a fifth too high. The moduli are Voigt's averages, an upper bound. Neighbours are counted within 1.32 times the cation's usual distance to its three nearest anions, and their means are over the cations. The mean bond length averages each kind of bond's median. The formation energy is from the elements' crystals and molecules, whose runs had their own cutoff and k-meshes, with no correction. The electrons' responses are plain r²SCAN's. The spectrum is of independent electrons on a finer mesh, with the empty bands raised by HSE06's shift. Tauc's line is fitted where α is 30,000 to 200,000 per cm, and no gap is given where it ends well below the cells' lowest transitions. The index is at 633 nm, from ε∞ in a finite field, with that spectrum's dispersion.", "check_against_measurements": {"summary": "Against measurements on dense films and bulk glasses of oxides and oxynitrides, this method's mean error, and its root-mean-square error in a change, were: density 1% low and 5% (45 cases); Young's modulus 18% low and 21% (29 cases); index 1% high and 3% (34 cases); dielectric constant κ 3% low and 37% (76 cases); Tauc gap 13% low and 23% (31 cases, and 1 with no value). Over amorphous materials of all sorts, they were 1% high and 2% for 50 bond lengths, and 1% high and 13% for 53 coordination numbers. No formation energy or thermal conductivity was compared.", "properties": {"density": {"bar": "met", "least_change_taken_as_resolved": "12%"}, "Young's modulus": {"bar": "missed, with an error in a change of 21% (23% among films), against a bar of 11% and 64% for predicting no change", "least_change_taken_as_resolved": "26%"}, "refractive index": {"bar": "missed, with an error in a change of 4.1% among films, against a bar of 3.5% and 19% for predicting no change", "least_change_taken_as_resolved": "7%"}, "dielectric constant κ": {"bar": "missed, with an error in a change of 37% (45% among films), against a bar of 15% and 90% for predicting no change", "least_change_taken_as_resolved": "57%"}, "Tauc gap": {"bar": "missed, with an error in a change of 23%, against a bar of 9% and 39% for predicting no change", "least_change_taken_as_resolved": "26%"}, "mean bond length": {"bar": "missed, with an error in a change of 2.7% among films, against a bar of 2% and 22% for predicting no change", "least_change_taken_as_resolved": "4%"}, "mean coordination number": {"bar": "missed, with an error in a change of 13% (15% among films), against a bar of 10% and 69% for predicting no change", "least_change_taken_as_resolved": "17%"}}}, "atoms_in_the_cell": {"Hf": 20, "O": 66, "Si": 3, "Ta": 8}, "density_g_per_cm3": 8.009, "youngs_modulus_gpa": 109.924, "mean_coordination": 5.742, "mean_bond_length_angstrom": 2.028, "formation_energy_ev_per_atom": -3.433, "bulk_modulus_gpa": 94.85, "shear_modulus_gpa": 42.057, "failures": [], "structure_from_the_learned_potential": {"cubic_cell_side_angstrom": 10.902, "positions_angstrom": {"Hf": [[6.846, 3.043, 1.018], [1.564, 9.245, 3.263], [3.664, 3.23, 2.839], [0.877, 3.427, 5.542], [10.314, 0.274, 5.595], [9.623, 4.921, 1.871], [1.779, 5.788, 3.232], [1.197, 5.857, 9.96], [4.176, 3.586, 9.87], [7.387, 8.607, 5.06], [9.877, 8.513, 0.578], [9.908, 6.177, 5.432], [5.993, 5.151, 3.68], [1.768, 0.52, 0.174], [6.097, 1.011, 8.625], [6.871, 8.585, 8.622], [10.192, 7.967, 7.992], [3.988, 6.044, 0.905], [4.639, 3.356, 6.669], [7.13, 6.153, 0.593]], "O": [[5.653, 3.447, 2.518], [5.786, 9.949, 9.702], [3.322, 10.395, 10.305], [7.63, 4.784, 2.284], [1.122, 5.508, 5.571], [1.887, 3.78, 3.741], [5.84, 2.254, 10.323], [0.406, 4.402, 8.727], [0.437, 1.815, 6.875], [1.926, 6.279, 1.254], [9.801, 3.004, 2.285], [2.532, 3.206, 6.767], [9.853, 4.1, 5.754], [8.778, 10.027, 4.561], [1.974, 7.489, 4.209], [0.042, 7.882, 6.029], [3.826, 5.512, 2.962], [9.342, 6.367, 7.364], [10.759, 10.414, 0.006], [1.137, 1.68, 1.711], [3.56, 9.496, 4.046], [4.851, 4.489, 8.168], [5.823, 6.615, 2.014], [4.035, 1.411, 2.151], [5.311, 8.63, 5.656], [10.8, 7.457, 9.984], [8.498, 7.137, 4.438], [10.266, 10.196, 7.438], [10.635, 5.652, 3.386], [6.419, 10.046, 3.595], [4.528, 0.761, 4.706], [2.424, 2.257, 9.91], [5.632, 4.835, 0.052], [10.024, 1.958, 9.966], [3.116, 5.408, 9.937], [4.201, 1.989, 8.267], [2.829, 8.853, 6.505], [10.764, 4.752, 0.192], [4.281, 7.872, 10.866], [8.245, 9.439, 1.435], [8.282, 4.215, 10.871], [6.455, 2.386, 7.059], [8.701, 1.547, 5.612], [5.209, 9.893, 1.297], [9.056, 9.208, 9.445], [7.342, 7.281, 9.936], [9.89, 0.442, 2.681], [7.278, 4.117, 5.0], [4.609, 3.888, 4.731], [7.365, 1.308, 1.862], [8.999, 6.757, 1.154], [1.294, 7.0, 8.081], [3.472, 3.871, 0.986], [5.551, 7.367, 7.843], [5.526, 10.6, 7.199], [0.186, 8.515, 2.083], [2.581, 10.274, 1.881], [0.873, 10.302, 4.692], [6.113, 6.436, 5.281], [2.826, 0.364, 6.906], [7.991, 8.673, 6.947], [3.676, 6.343, 6.259], [8.614, 3.648, 8.12], [8.074, 0.658, 8.788], [1.001, 0.435, 9.027], [0.204, 1.914, 4.311]], "Si": [[5.093, 7.121, 6.331], [4.563, 9.462, 10.764], [10.776, 1.805, 2.695]], "Ta": [[8.079, 10.702, 2.721], [1.961, 7.241, 6.312], [8.146, 3.149, 6.279], [4.136, 10.265, 5.927], [9.88, 0.079, 9.185], [2.115, 1.652, 8.011], [4.476, 10.661, 2.85], [9.763, 3.726, 9.591]]}}, "structure_relaxed_by_dft": {"cubic_cell_side_angstrom": 10.848, "positions_angstrom": {"Hf": [[6.85, 3.039, 1.038], [1.555, 9.178, 3.263], [3.681, 3.141, 2.859], [0.868, 3.398, 5.528], [10.224, 0.252, 5.541], [9.582, 4.907, 1.863], [1.814, 5.726, 3.253], [1.208, 5.848, 9.92], [4.171, 3.568, 9.867], [7.312, 8.519, 5.031], [9.811, 8.484, 0.576], [9.862, 6.131, 5.397], [5.963, 5.142, 3.661], [1.77, 0.54, 0.177], [6.069, 1.035, 8.575], [6.871, 8.56, 8.577], [10.121, 7.928, 7.953], [3.98, 6.02, 0.924], [4.589, 3.385, 6.666], [7.099, 6.15, 0.593]], "O": [[5.65, 3.397, 2.541], [5.743, 9.923, 9.596], [3.284, 10.324, 10.232], [7.582, 4.774, 2.263], [1.128, 5.474, 5.564], [1.909, 3.725, 3.757], [5.844, 2.253, 10.274], [0.435, 4.396, 8.677], [0.416, 1.799, 6.854], [1.934, 6.275, 1.286], [9.68, 2.96, 2.228], [2.505, 3.222, 6.769], [9.805, 4.068, 5.725], [8.716, 9.931, 4.541], [1.986, 7.442, 4.212], [0.035, 7.841, 5.995], [3.84, 5.459, 2.979], [9.298, 6.308, 7.337], [10.71, 10.366, 0.015], [1.116, 1.661, 1.732], [3.567, 9.422, 4.0], [4.869, 4.487, 8.18], [5.791, 6.624, 2.022], [3.985, 1.393, 1.949], [5.268, 8.588, 5.658], [10.713, 7.406, 9.946], [8.44, 7.058, 4.392], [10.213, 10.141, 7.383], [10.611, 5.591, 3.383], [6.348, 9.971, 3.6], [4.411, 0.83, 4.56], [2.406, 2.252, 9.893], [5.612, 4.8, 0.098], [9.998, 1.953, 9.922], [3.12, 5.379, 9.912], [4.168, 1.99, 8.252], [2.846, 8.826, 6.49], [10.738, 4.732, 0.203], [4.283, 7.817, 10.764], [8.154, 9.376, 1.389], [8.254, 4.239, 10.81], [6.401, 2.406, 7.015], [8.615, 1.522, 5.549], [5.22, 9.832, 1.243], [8.996, 9.173, 9.395], [7.365, 7.241, 9.866], [9.824, 0.399, 2.683], [7.258, 4.14, 4.972], [4.606, 3.866, 4.727], [7.299, 1.282, 1.871], [8.958, 6.731, 1.179], [1.304, 6.994, 8.073], [3.455, 3.867, 1.027], [5.532, 7.334, 7.844], [5.507, 10.622, 7.083], [0.171, 8.469, 2.086], [2.573, 10.199, 1.865], [0.892, 10.274, 4.675], [6.086, 6.428, 5.267], [2.814, 0.408, 6.809], [7.98, 8.607, 6.905], [3.655, 6.278, 6.255], [8.578, 3.609, 8.072], [8.034, 0.658, 8.721], [1.013, 0.407, 8.975], [0.151, 1.916, 4.296]], "Si": [[5.06, 7.081, 6.34], [4.545, 9.41, 10.665], [10.674, 1.784, 2.681]], "Ta": [[8.002, 10.615, 2.712], [1.953, 7.22, 6.298], [8.093, 3.129, 6.238], [4.113, 10.248, 5.838], [9.849, 0.086, 9.135], [2.104, 1.649, 7.978], [4.418, 10.614, 2.759], [9.728, 3.727, 9.541]]}}, "run_times": ["melt and quench on the learned potential PET-MAD-S 1.6 (with VASP's single points, to correct its pressure), 6 runs (97 to 100 atoms): 5,859 to 12,760 s each on 4 vCPUs (AMD EPYC).", "r²SCAN+rVV10 relaxation in VASP, 6 runs (97 to 100 atoms): 338 to 786 s each on 16 vCPUs (AMD EPYC, Intel Xeon).", "r²SCAN response to a field in VASP, 4 runs (97 to 100 atoms): 1,184 to 1,733 s each on 16 vCPUs (AMD EPYC, Intel Xeon).", "r²SCAN+rVV10 force constants in VASP, 4 runs (97 to 100 atoms): 694 to 734 s each on 16 vCPUs (AMD EPYC).", "r²SCAN+rVV10 elastic constants in VASP, 6 runs (97 to 100 atoms): 855 to 2,140 s each on 16 vCPUs (AMD EPYC, Intel Xeon).", "HSE06 levels in VASP, 4 runs (97 to 100 atoms): 276 to 430 s each on 16 vCPUs (AMD EPYC, Intel Xeon).", "r²SCAN optical spectrum in VASP, 4 runs (97 to 100 atoms): 651 to 846 s each on 16 vCPUs (AMD EPYC).", "r²SCAN response to a field in VASP (again, by damped steps, as the Born charges had missed their sum rule) (100 atoms): 3,059 s on 16 vCPUs (AMD EPYC)."]}